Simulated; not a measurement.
{"formula": "Ti6ZnBi", "space_group": "Pm-3", "property": "a calculation that gave no result", "of": {"calculation": "magnetocrystalline anisotropy", "settings": {"functional": "r2SCAN", "self-consistent": false}}, "method": {"name": "magnetocrystalline anisotropy, for the crystal as relaxed in r²SCAN", "program": "dft"}, "notes": ["The remaining notes are on the crystal's structure and ground state.", "r²SCAN can give a metal moments that are too large, or that the real one lacks, and can choose the wrong order."], "caution": "The crystal's structure or ground state is in some doubt; see the notes after the results.", "structure": {"cell": {"a": 5.194}, "sites": [["Ti", "6f", 0.2401, 0, 0.5], ["Zn", "1a", 0, 0, 0], ["Bi", "1b", 0.5, 0.5, 0.5]], "relaxed_in": "r²SCAN", "starting_structure": "a calculated one from the Open Quantum Materials Database"}, "ground_state": {"method": "r²SCAN", "program": "dft", "energy_above_hull_meV_per_atom": 41, "magnetic_order": "antiferromagnetic", "kind_of_order_is_decided_in_this_method": false}, "notes_on_the_results": {"notes": ["The anisotropy is not settled, since the spins' response to spin–orbit coupling could not be solved.", "The remaining notes are on the crystal's structure and ground state.", "The magnetic order is undecided, since the lowest states are too close to rank with confidence.", "In its magnetic order, a distortion strains the crystal by up to 0.2% and shifts atoms by up to 0.03 Å, which is averaged out in the structure that is given."]}, "run_times": {"this_calculation": ["r²SCAN single point with force-theorem magnetic anisotropy, stopped by an error (16 atoms, 5×5×5 k-mesh, spin-polarised): 40 s on 16 vCPUs (AMD EPYC)."]}}